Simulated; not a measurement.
{"formula": "AgInS2", "space_group": "I-42d", "property": "a calculation that gave no result", "of": {"calculation": "the electrons' response", "settings": {"functional": "hse06"}}, "method": {"name": "the electrons' response in HSE06, for the crystal as relaxed in r²SCAN", "program": "dft"}, "notes": ["The remaining notes are on the crystal's structure and ground state.", "r²SCAN puts Cu's and Ag's filled d levels too high, so such a compound's gap is typically 0.6 to 1.1 eV too narrow, and can close."], "structure": {"cell": {"a": 5.898, "c": 11.327}, "sites": [["Ag", "4a", 0, 0, 0], ["In", "4b", 0, 0, 0.5], ["S", "8d", 0.2619, 0.25, 0.125]], "relaxed_in": "r²SCAN", "starting_structure": "a measured one from the Crystallography Open Database"}, "ground_state": {"method": "r²SCAN", "program": "dft", "energy_above_hull_meV_per_atom": 0, "magnetic_order": "none"}, "notes_on_the_results": {"notes": ["It was stopped before it finished."]}, "run_times": {"this_calculation": ["HSE06 single point (8 atoms, 36 k-points): 71 s on 16 vCPUs (Intel Xeon).", "HSE06 DFPT permittivity and Born charges with their ground state (8 atoms, 36 k-points): 9.7 min on 16 vCPUs (AMD EPYC).", "HSE06 DFPT permittivity and Born charges with their ground state, unfinished (8 atoms, 147 k-points): 5.0 h on 16 vCPUs (AMD EPYC).", "Together these used 83 vCPU-hours."]}}